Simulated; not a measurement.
{"formula": "PbMnPuO5", "space_group": "P-1", "property": "relaxed structure and formation energy", "method": {"name": "r²SCAN+U (U = 1.7 eV on Mn and 1 eV on Pu)", "program": "dft", "known_error": "On 18 oxides and halides of Np and Pu in our tests, each left out of the fit of its elements' energies, it missed measured formation enthalpies by 0.04 eV per atom on average, but, partly against estimated enthalpies, it put some halides 0.05 to 0.27 too low."}, "notes": ["A learned potential took the relaxation's first steps, and DFT finished it. No distortion of lower symmetry was looked for, except any that an order of spins or orbitals brings, so the crystal may be unstable against one.", "The values with spin–orbit coupling rest on a further run, with no atom moved and the spins started along c. All the others leave it out. Without spin–orbit coupling, the formation energy of a compound of Pb or Bi is probably too low.", "The hull is built from a list of measured and predicted phases of these elements, in the same method. Most of those were relaxed by a learned potential and then loosely by DFT, which in a few left the potential's cell as it was.", "The energies of the metals with a U, and of O₂, F₂ and Cl₂, each have a shift that is fitted to measured formation enthalpies.", "The density takes Pu's mass number as 244.", "A label such as Pu1 counts that element's sites, in the structure's order.", "The formation energy is relative to fcc Pb, Mn's fitted energy, Pu's fitted energy and O₂'s fitted energy.", "Our list of phases has no other structure of this formula, so none was compared.", "The moments on plutonium are the spins alone, without the orbital moment, which opposes the spin and is usually as large or larger. The real moments on plutonium, and their order, may be quite different, or they may vanish.", "Plutonium has no stable isotope, so this crystal is radioactive.", "The formation energy isn't corrected for spin–orbit coupling.", "In our tests on oxides, the gap in r²SCAN with a U missed measured ones by 0.5 eV on average, and was about as often too wide as too narrow.", "r²SCAN+U can choose the wrong magnetic order, or give one to a crystal that really has none."], "caution": "Some of these results are doubtful; see the notes after them.", "values": {"formation_energy_eV_per_atom": -2.156, "energy_above_hull_meV_per_atom": 261, "band_gap_eV": 0.73, "gap_is_direct": false, "least_direct_gap_eV": 0.8, "density_g_per_cm3": 7.74, "volume_Å3_per_atom": 15.72, "magnetic_order": "ferromagnetic", "kind_of_order_is_decided_in_this_method": true, "net_moment_μB_per_formula_unit": 7.0, "band_gap_with_spin_orbit_eV": 0.69, "dimensions_of_bonding": 3, "is_polar": false, "nearest_neighbours_Å": {"Pu–O": 1.96, "Mn–O": 1.98, "Pb–O": 2.33}, "neighbours": {"Pb": "5 O (3 at 2.33 to 2.39 and 2 at 2.69 to 2.76 Å) [1 more O at 3.02 Å]", "Mn": "4 O (1 at 1.98, 1 at 1.99 and 2 at 2.00 Å) [MnO₄ tetrahedron, angles 97 to 116°]", "Pu1 and Pu2": "6 O at 1.96 to 2.22 Å [PuO₆ octahedron, uneven bonds, angles 83 to 97°]", "O1": "2 Pu at 2.11 and 2.22 Å and 1 Pb at 2.39 Å", "O2": "1 Mn at 1.98 Å, 1 Pu at 2.10 Å and 1 Pb at 2.39 Å", "O3": "1 Pu at 1.96 Å and 1 Mn at 1.99 Å", "O4": "1 Mn at 2.00 Å, 1 Pu at 2.21 Å and 2 Pb at 2.33 and 2.76 Å", "O5": "1 Pu at 1.97 Å, 1 Mn at 2.00 Å and 1 Pb at 2.69 Å"}, "shortest_distances_of_other_pairs_Å": {"Pb–Pu": 3.49, "Mn–Pu": 3.61, "Pb–Mn": 3.74, "Mn–Mn": 3.9, "Pu–Pu": 4.0}, "lowest_mixture_of_other_formulas": [{"formula": "PbMnO3", "space_group": "R-3", "share_of_atoms": 0.625, "formation_energy_eV_per_atom": -1.699, "structure_is_from": "Alexandria"}, {"formula": "PuO2", "space_group": "Fm-3m", "share_of_atoms": 0.375, "formation_energy_eV_per_atom": -3.613, "structure_is_from": "the Materials Project"}], "energy_above_that_mixture_meV_per_atom": 261}, "structure": {"cell": {"a": 5.984, "b": 6.27, "c": 7.935, "alpha": 100.75, "beta": 109.87, "gamma": 108.1}, "sites": [["Pb", "2i", 0.0709, 0.4433, 0.7542], ["Mn", "2i", 0.4045, 0.0334, 0.7123], ["Pu", "1a", 0, 0, 0], ["Pu", "1h", 0.5, 0.5, 0.5], ["O", "2i", 0.2025, 0.3559, 0.2215], ["O", "2i", 0.213, 0.8537, 0.1759], ["O", "2i", 0.261, 0.0907, 0.9002], ["O", "2i", 0.2659, 0.6958, 0.5494], ["O", "2i", 0.3053, 0.2501, 0.5755]], "relaxed_in": "r²SCAN+U (U = 1.7 eV on Mn and 1 eV on Pu)", "before_relaxation": {"source": "a calculated one from the Alexandria database", "space_group": "C2/c", "cell": {"a": 7.376, "b": 9.876, "c": 8.114, "beta": 116.44}, "sites": [["Pb", "4e", 0, 0.059, 0.25], ["Mn", "4e", 0, 0.4426, 0.25], ["Pu", "4c", 0.25, 0.25, 0], ["O", "4e", 0, 0.8176, 0.25], ["O", "8f", 0.0558, 0.3051, 0.0931], ["O", "8f", 0.2441, 0.0484, 0.0959]]}}, "notes_on_the_results": {"notes": ["The crystal's relaxation began in space group C2/c with 16 atoms in the primitive cell, and didn't keep that symmetry.", "Through its 5 O, Pb shares edges with 1 Pb and 2 Pu, and corners with 4 Mn and 2 Pu. Through its 4 O, Mn shares corners with 4 Pb and 4 Pu. Through its 6 O, Pu1 shares corners with 4 Pb, 4 Mn and 2 Pu (Pu–O–Pu 135°). Through its 6 O, Pu2 shares edges with 4 Pb, and corners with 4 Mn and 2 Pu (Pu–O–Pu 135°).", "Occupations of the d and f shells' natural orbitals, out of 1 for each spin, with U = 1.7 eV on Mn and 1 eV on Pu: Mn, majority 0.99, 0.98, 0.96, 0.95, 0.94 and minority 0.10, 0.09, 0.08, 0.05, 0.04; Pu2, majority 0.99, 0.98, 0.60, 0.44, 0.34, 0.27, 0.21 and minority 0.29, 0.23, 0.17, 0.12, 0.11, 0.07, 0.00; Pu1, majority 0.99, 0.98, 0.62, 0.51, 0.32, 0.26, 0.23 and minority 0.27, 0.21, 0.17, 0.12, 0.10, 0.06, 0.00. These 5f orbitals are found without spin–orbit coupling, which would mix them, so the real states are combinations of them.", "The electrons with a U may settle in several states, and this is the lowest that a search found in this cell. The orbitals with a U have less symmetry than the starting structure, and the atoms were free to follow. An order of f orbitals can distort a crystal far more here than it really does.", "The band gap is indirect, from a point near k = (0, 0.11, 0.22) to the zone-boundary point k = (0.5, 0, −0.5). Both edges of the gap belong to the majority spin. The least direct gap within one spin lies at a point near k = (0.01, 0.07, 0.12). Here k is in the reciprocal axes of the conventional cell.", "Spin–orbit coupling changes the gap by at most a third, and on average narrows the direct gaps by under a third of the least one, so the bands are taken not to be inverted by it."]}, "run_times": {"relaxation_and_ground_state": ["The learned potential PET-OMat, first guess at the structure, which DFT may not use (16 atoms): 9 s on 4 vCPUs (AMD EPYC).", "r²SCAN+U single point, 5 runs (16 atoms, spin-polarised): from 41 s (48 k-points, light settings) to 2.0 min (45 k-points) on 4 vCPUs (Intel Xeon), summing to 6.3 min.", "r²SCAN+U single point, 51 runs (spin-polarised): from 15 s (16 atoms, 60 k-points, light settings) to 12 min (32 atoms, 96 k-points) on 16 vCPUs, summing to 83 min.", "r²SCAN+U search for the lowest filling of the orbitals, 3 runs (spin-polarised, light settings): from 38 s to 2.4 min (both of those: 16 atoms, 12 k-points) on 4 vCPUs (Intel Xeon), summing to 4.6 min.", "r²SCAN+U relaxation, 16 runs (spin-polarised): from 83 s (16 atoms, 45 k-points, 12 steps) to 78 min (32 atoms, 40 k-points, 11 steps) on 16 vCPUs, summing to 6.4 h.", "r²SCAN+U single point with band energies, 4 runs (16 atoms, spin-polarised): from 39 s (60 k-points, bands at 19 k-points) to 7.4 min (168 k-points, bands at 294 k-points) on 16 vCPUs (Intel Xeon), summing to 12 min.", "r²SCAN+U+SOC single point with band energies, 2 runs (16 atoms, 60 k-points): 6.5 min (bands at 19 k-points) and 18 min (with a search for the band edges over many further k-points) on 16 vCPUs (Intel Xeon).", "Together these used 134 vCPU-hours."]}}